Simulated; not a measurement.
{"series": "On HfF₄(100) with one added HfF₄ unit, a reagent hands one acac to one Hf atom, and leaves with one of the surface's halogen atoms", "what_changes": "the reagent", "about": "These values are gathered from the members' own records, and the series may have further members that aren't given here. A pair of members is compared in the methods that have both. The methods disagree on it if two put it in opposite orders, each by more than any stated margin, and it's otherwise too close to tell if one is within that margin. Signs are counted likewise. A percentage is null where the mean size is within the margin. Agreement between methods doesn't show that they're right.", "quantities": [{"quantity": "the reaction energy, in eV", "methods_and_checks": ["A model of a step in thermal atomic layer etching. Materials and reagents are varied systematically, so this pair needn't be a known or workable etch. A star marks what is bound to the surface. Each gas is the one written molecule, though some would condense or form dimers, as those of Al and Ga do strongly. Plane-wave PAW DFT on slabs in the DFT code, with no zero-point terms. A learned potential proposed the structures, r²SCAN+rVV10 converged them, and any other method is a single point on those. This sort missed our check against the temperatures at which chlorosilanes begin to exchange Cl for F on fluoride powders, which tests only an order. Over 14 cases, the path's highest point over the free reagent in r²SCAN+rVV10 put 16 of 22 like pairs (73%) in the measured order, where the mark was 75% and chance gives 50%. No other reagent or sort of surface was tested. Si(CH₃)₄, which doesn't react, lay above SiCl₄ on 5 of the 5 fluorides that have both values, where the mark was 5 of 6. No single step's measured barrier was found. RPBE has no dispersion term, so can put a state that dispersion binds, as it does a large adsorbed molecule, far too high. The methods' agreement is therefore also counted without it. A search with twice the effort and another seed led DFT to a highest saddle or a product over 0.1 eV lower in 8 of 28 repeated cases (by up to 1.19 eV), and to another sort of outcome in 3. On bare oxides alone, it found a lower one in 4 of 7. "], "members": [{"member": "Hacac", "note": "F* + Hacac → acac* + HF. acac is acetylacetonate. The surfaces before and after are each in the lowest form that was found with the ligand on that atom, and not the path's own. In that form the metal atom has moved by 1.7 Å, and the value includes that. Any moves count from a rebuilt surface, 0.09 eV below the prepared one in r²SCAN+rVV10, in which the Hf atom has 6 F as neighbours. r²SCAN+rVV10 chose those forms, and in rev-vdW-DF2, RPBE and HSE06-D3(BJ) the path's own starting surface is lower. Its own record lists a doubt.", "r²SCAN+rVV10": -1.0, "rev-vdW-DF2": -1.2, "RPBE": -1.48, "HSE06-D3(BJ)": -1.35, "ωB97M-V": -1.06}, {"member": "Sn(acac)₂", "note": "F* + Sn(acac)₂ → acac* + SnF(acac). acac is acetylacetonate. The surfaces before and after are each in the lowest form that was found with the ligand on that atom, and not the path's own. In that form the metal atom has moved by 1.7 Å, and the value includes that. Any moves count from a rebuilt surface, 0.09 eV below the prepared one in r²SCAN+rVV10, in which the Hf atom has 6 F as neighbours. r²SCAN+rVV10 chose those forms, and in rev-vdW-DF2, RPBE and HSE06-D3(BJ) the path's own starting surface is lower. Its own record lists a doubt.", "r²SCAN+rVV10": -1.23, "rev-vdW-DF2": -1.47, "RPBE": -2.04, "HSE06-D3(BJ)": -1.58, "ωB97M-V": -1.21}], "agreement": {"margin": 0.03, "all methods but RPBE": {"on_each_member's_sign": {"agree": 2, "disagree": 0}, "on_each_pair's_order": {"agree": 1, "disagree": 0}}, "all methods": {"on_each_member's_sign": {"agree": 2, "disagree": 0}, "on_each_pair's_order": {"agree": 1, "disagree": 0}}, "rev-vdW-DF2 against r²SCAN+rVV10": {"on_each_member's_sign": {"agree": 2, "disagree": 0}, "on_each_pair's_order": {"agree": 1, "disagree": 0}, "mean_difference": -0.22, "mean_absolute_difference_as_percent_of_the_mean_size": 19.7, "mean_absolute_difference_in_changes_between_members_as_percent_of_their_mean_size": 17.4}, "HSE06-D3(BJ) against r²SCAN+rVV10": {"on_each_member's_sign": {"agree": 2, "disagree": 0}, "on_each_pair's_order": {"agree": 1, "disagree": 0}, "mean_difference": -0.35, "mean_absolute_difference_as_percent_of_the_mean_size": 31.4, "mean_absolute_difference_in_changes_between_members_as_percent_of_their_mean_size": 0.0}, "ωB97M-V against r²SCAN+rVV10": {"on_each_member's_sign": {"agree": 2, "disagree": 0}, "on_each_pair's_order": {"agree": 1, "disagree": 0}, "mean_difference": -0.02, "mean_absolute_difference_as_percent_of_the_mean_size": 3.6, "mean_absolute_difference_in_changes_between_members_as_percent_of_their_mean_size": 34.8}, "RPBE against r²SCAN+rVV10": {"on_each_member's_sign": {"agree": 2, "disagree": 0}, "on_each_pair's_order": {"agree": 1, "disagree": 0}, "mean_difference": -0.645, "mean_absolute_difference_as_percent_of_the_mean_size": 57.8, "mean_absolute_difference_in_changes_between_members_as_percent_of_their_mean_size": 143.5}}}]}